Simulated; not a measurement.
{"formula": "Rb4MnF6", "space_group": "R-3c", "property": "band gap", "method": {"name": "HSE06, without phonons or spin–orbit coupling", "program": "dft"}, "notes": ["The least direct gap is taken within one spin.", "Excitations within a partly filled d shell can absorb light far below this gap.", "Coordinates of k are in the reciprocal axes of the conventional cell.", "The remaining notes are on the crystal's structure and ground state.", "r²SCAN+U can choose the wrong magnetic order, or give one to a crystal that really has none."], "caution": "The crystal's structure or ground state is in some doubt; see the notes after the results.", "structure": {"cell": {"a": 10.542, "c": 13.329}, "sites": [["Rb", "6a", 0, 0, 0.25], ["Rb", "18e", 0.3645, 0, 0.25], ["Mn", "6b", 0, 0, 0], ["F", "36f", 0.0214, 0.1752, 0.4067]], "relaxed_in": "r²SCAN+U (U = 1.7 eV on Mn)", "starting_structure": "a calculated one from the Alexandria database"}, "values": {"band_gap_eV": 4.66, "gap_type": "indirect", "valence_top_at": "zone-boundary point k = (0, 0.5, 1)", "conduction_bottom_at": "Γ", "least_direct_gap_eV": 4.69, "least_direct_gap_at": "Γ", "sizes_of_the_largest_moments_within_atomic_spheres_μB": {"Mn": 4.29}}, "ground_state": {"method": "r²SCAN+U", "program": "dft", "energy_above_hull_meV_per_atom": 16, "band_gap_eV": 3.64, "magnetic_order": "ferromagnetic", "kind_of_order_is_decided_in_this_method": false}, "notes_on_the_results": {"notes": ["Both edges belong to the majority spin.", "The remaining notes are on the crystal's structure and ground state.", "The magnetic order is undecided, since the lowest states are too close to rank with confidence.", "The gap depends on the order: in r²SCAN+U and on the same k-points, another state, with opposed spins and no net moment, has a gap that is 0.10 eV wider."], "on_the_method": {"known_error": "We have no test on such salts of divalent manganese, and in our tests on ten ionic halides without moments, to which it gave 4 to 6 eV, HSE06 was 1.1 to 2.6 eV narrower than the measured band gap."}}, "run_times": {"this_property": ["HSE06 single point with band energies (22 atoms, 3×3×3 k-mesh, bands at 3 k-points, spin-polarised): 2.0 min on 16 vCPUs (Intel Xeon)."]}}